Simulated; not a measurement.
{"formula": "Pb3TeO4I2", "space_group": "Amm2", "property": "orbital make-up of the electronic states", "method": {"name": "r²SCAN, with Löwdin's projections of the states", "program": "our DFT code", "known_error": "In our tests on 61 crystals, our DFT code and VASP agreed within 0.05 eV on a centre and 1 point on a share nine times in ten, but another choice of orbitals often changes a share by 10 to 60% of itself, and typically moves a centre by 0.1 eV, or by 0.3 for an early metal's d and 0.7 for a metal's p."}, "notes": ["Our DFT code projects the states on free atoms' orbitals, made orthogonal by Löwdin's method, and our own script averages over energy, so counts and shares are approximate.", "A shell's centre is the mean energy of the middle 80% of its filled states, over all its element's atoms, and its marks are the means around their 10% and 90% points. Its count includes its share of the bonds, so a formally empty shell has one too.", "What a shell has below the lowest energy that is counted, as in the 2s bands of N, O and F, is left out, so its count can be short.", "Energies are from the valence-band top, and states are counted down to −12 eV, or −17 for Pb 6s and Te 5s. A shell may have gaps between its marks, so its centre is a mean and needn't be a level. Weight in a distant band can pull a mark far out, and the centre too.", "The shares of the highest filled and the lowest empty state are means over any states that are degenerate with them. Those within 0.3 eV can differ, since a flatter band nearby can outweigh that state.", "The rest of the states lies in shells that aren't named, such as most elements' outer s, or in no orbital, as between the atoms.", "These states are calculated without spin–orbit coupling, which would split I 5p, Pb 6p and Te 5p.", "The remaining notes are on the crystal's structure and ground state.", "The gap in r²SCAN is typically 20 to 30% too narrow, by our tests.", "With spin–orbit coupling a gap in r²SCAN is usually too narrow, so it needn't be nearer the real one than the gap without."], "values": {"filled_shells": {"Pb 6s": {"electrons_per_atom": 1.9, "centre_eV": -6.12, "lower_mark_eV": -7.7, "upper_mark_eV": -0.8}, "Pb 6p": {"electrons_per_atom": 1.1, "centre_eV": -3.15, "lower_mark_eV": -7.6, "upper_mark_eV": -1.4}, "Te 5s": {"electrons_per_atom": 1.4, "centre_eV": -9.21, "lower_mark_eV": -10.7, "upper_mark_eV": -1.5}, "Te 5p": {"electrons_per_atom": 2.0, "centre_eV": -4.51, "lower_mark_eV": -5.8, "upper_mark_eV": -1.6}, "I 5p": {"electrons_per_atom": 5.4, "centre_eV": -1.28, "lower_mark_eV": -3.1, "upper_mark_eV": -0.3}, "O 2p": {"electrons_per_atom": 4.9, "centre_eV": -3.06, "lower_mark_eV": -6.4, "upper_mark_eV": -1.1}}, "shares_within_0.3_eV_of_the_valence_band_top_percent": {"I 5p": 59, "O 2p": 23, "Pb 6s": 12, "Te 5s": 2, "Te 5p": 1, "Pb 6p": 1, "the rest": 1}, "shares_within_0.3_eV_of_the_conduction_band_bottom_percent": {"Pb 6p": 55, "Te 5p": 19, "O 2p": 5, "I 5p": 4, "Pb 6s": 2, "Te 5s": 2, "the rest": 13}, "shares_of_the_highest_filled_state_percent": {"I 5p": 47, "O 2p": 31, "Pb 6s": 14, "Te 5s": 4, "Te 5p": 2, "Pb 6p": 1, "the rest": 2}, "shares_of_the_lowest_empty_state_percent": {"Pb 6p": 58, "Te 5p": 18, "O 2p": 3, "I 5p": 3, "Pb 6s": 1, "Te 5s": 1, "the rest": 17}}, "structure": {"cell": {"a": 5.73, "b": 5.75, "c": 13.813}, "sites": [["Pb", "2a", 0, 0, 0], ["Pb", "2a", 0, 0, 0.3099], ["Pb", "2b", 0.5, 0, 0.5025], ["Te", "2b", 0.5, 0, 0.8463], ["I", "2a", 0, 0, 0.6542], ["I", "2b", 0.5, 0, 0.1651], ["O", "8f", 0.2712, 0.2274, 0.9036]], "relaxed_in": "r²SCAN", "starting_structure": "a calculated one, made by putting other elements into a structure from the Materials Project or the Crystallography Open Database and relaxing it with the learned potential PET-OMat"}, "ground_state": {"method": "r²SCAN", "program": "our DFT code", "energy_above_hull_meV_per_atom": 0, "magnetic_order": "none"}, "run_times": {"this_property": ["Our DFT code, r²SCAN single point with density of states (10 atoms, 5×5×5 k-mesh, 1,210-point k-mesh for the density of states): 23 s on 16 vCPUs (AMD EPYC)."]}}